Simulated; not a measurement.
{"formula": "NdOCl", "space_group": "P4/nmm", "property": "effective masses", "method": {"name": "r²SCAN without spin–orbit coupling or phonons, as the bare bands' conductivity masses, averaged over each edge's carriers at 300 K", "program": "Our DFT code and BoltzTraP2 26.3.1", "known_error": "We have no test with 4f electrons in the core, and in our tests against HSE06 with spin–orbit coupling, r²SCAN's mean masses were 8% off for the electrons of 12 semiconductors and 13% off for the holes of nine, which were mostly too light."}, "notes": ["A carrier's mass is the harmonic mean over directions.", "The distance to the next band is the least at one k-point, among the states within 0.1 eV of the edge.", "Real 4f levels, which are left out, can lie within the gap, and then take the place of a band edge.", "Coordinates of k are in the reciprocal axes of the conventional cell.", "The remaining notes are on the crystal's structure and ground state.", "Nd is calculated as trivalent, with its 4f electrons held in the core, so their moment and levels are left out. Its PAW file is pslibrary's, regenerated with an added f projector that was set by agreement with VASP.", "The gap in r²SCAN is usually too narrow, but the 4f levels that are left out, above all Pr's and Tb's, can really lie inside a wide gap, and make the real one narrower still."], "structure": {"origin_choice": 2, "cell": {"a": 4.051, "c": 6.805}, "sites": [["Nd", "2c", 0.25, 0.25, 0.1739], ["O", "2a", 0.75, 0.25, 0], ["Cl", "2c", 0.25, 0.25, 0.6284]], "relaxed_in": "r²SCAN", "starting_structure": "a measured one from the Crystallography Open Database"}, "values": {"electron_mass_mₑ": 0.52, "electron_masses_by_direction_mₑ": {"in the ab plane": 0.46, "along c": 0.71}, "electron_density_of_states_mass_mₑ": 0.52, "effective_density_of_conduction_states_at_300_K_per_cm3": 9.5e+18, "conduction_bottom_at": "Γ", "distance_to_the_next_conduction_band_eV": 0.41, "hole_mass_mₑ": 2.4, "hole_masses_by_direction_mₑ": {"in the ab plane": 1.8, "along c": 7.5}, "hole_density_of_states_mass_mₑ": 13, "effective_density_of_valence_states_at_300_K_per_cm3": 1.2e+21, "valence_top_at": "near k = (0.14, 0.14, 0)", "distance_to_the_next_valence_band_eV": 0.0}, "ground_state": {"method": "r²SCAN", "program": "our DFT code", "energy_above_hull_meV_per_atom": 0, "magnetic_order_without_4f_moments": "none"}, "notes_on_the_results": {"notes": ["The valence band comes within 0.02 eV of its top at Γ too."]}, "run_times": {"this_property": ["Our DFT code, r²SCAN single point with band energies, 7 runs (6 atoms, 96 k-points): from 5 s (bands at 60 k-points) to 12 s (bands at 320 k-points) on 4 vCPUs (AMD EPYC), summing to 57 s.", "BoltzTraP2, band interpolation and Boltzmann transport (6 atoms, 5 bands, 674 irreducible k-points): 36 s on 4 vCPUs (AMD EPYC).", "Together these used 6.2 vCPU-minutes."]}}